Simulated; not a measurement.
{"formula": "Zn3TeSe2", "space_group": "Cc", "property": "lattice thermal conductivity", "of": {"temperature_K": 600}, "method": {"name": "the phonons' Boltzmann equation with three-phonon, four-phonon and isotope scattering, and wave-like tunnelling between branches, on forces from r²SCAN+rVV10", "program": "The DFT code, phono3py 4.13 and FourPhonon 1.3, with our own scripts for the force constants", "known_error": "In our tests near 300 K, some in PBEsol, crystals that were too anharmonic for this method or had imaginary modes came out at 0.3 to 4 times the measured value."}, "notes": ["Te and Se are ordered here on sites with like surroundings, over which a real sample may mix them at random. The conductivity is the ordered model's. Scattering by disorder is left out, so the disordered alloy's may be several times lower, above all where it mixes unlike masses.", "An element's sites are numbered in the order in which the structure lists them.", "Wavevectors q are in the reciprocal axes of the conventional cell.", "The values leave out spin–orbit coupling.", "The remaining notes are on the crystal's structure and ground state.", "The gap in r²SCAN+rVV10 is typically 20 to 30% too narrow, by our tests.", "With spin–orbit coupling a gap in r²SCAN+rVV10 is usually too narrow, so it needn't be nearer the real one than the gap without."], "caution": "Some of these results are doubtful; see the notes after them.", "values": {"conductivity_W_per_m_K": null}, "structure": {"cell": {"a": 7.088, "b": 12.278, "c": 7.086, "beta": 109.43}, "sites": [["Zn", "4a", 0, 0.0824, 0], ["Zn", "4a", 0.0215, 0.2409, 0.5016], ["Zn", "4a", 0.0264, 0.4066, 0.0202], ["Te", "4a", 0.3911, 0.0853, 0.1315], ["Se", "4a", 0.39, 0.2541, 0.6326], ["Se", "4a", 0.3912, 0.4172, 0.1319]], "relaxed_in": "r²SCAN+rVV10", "starting_structure": "a calculated one from the Alexandria database"}, "ground_state": {"method": "r²SCAN+rVV10", "program": "dft", "energy_above_hull_meV_per_atom": 14, "magnetic_order": "none"}, "notes_on_the_results": {"notes": ["The conductivity isn't settled, since in displacements as large as thermal motion's at 600 K the cubic forces are 30.2% of the harmonic ones, and we trust force constants of the lattice at rest only up to 30%. Its phonons' widths are on average 2.7% of their frequencies. The fitted force constants give no imaginary phonon.", "The solution itself came to 5.00 W/(m K), as a mean over directions. That and the figures below may be far off, and count as no values. In our tests, crystals that were too anharmonic mostly came out at 0.4 to 0.9 times their measured conductivities, but CuI at 4 times. The force constants were fitted to the forces in 142 randomly displaced supercells, with Born charges found by perturbation theory with r²SCAN.", "By direction, the solution came to 5.17 W/(m K) along a, 4.65 along b and 5.24 along c.", "The heat capacity is 1.69 MJ/(m³ K). In displacements as large as classical thermal motion's, the cubic forces are 30% of the harmonic ones. The strongest bonds set that figure, which says little of a loosely held atom. Over all the modes, most of which carry little heat, the phonons' widths are on average 2.7% of their frequencies, and would be 1.4% without four-phonon scattering. Four-phonon collisions make 24% of the scattering of those that carry the heat.", "Half of the heat is carried by phonons below 38 cm⁻¹, and nine tenths below 93, in a spectrum that reaches 240. Half is carried by free paths of over 62 nm, in modes that hold 0.97% of the heat capacity. Half is carried by phonons that are faster than 2.2 km/s, and half by those that live longer than 27 ps. These medians follow whichever modes still carry the heat, so more scattering can raise them.", "By frequency, in steps of 20 cm⁻¹ from zero, the shares of the heat are 15, 38, 24, 8, 7 and 4%, with 3% above 120. By branch, counted from the lowest at each wavevector, the first 6 carry 29, 23, 21, 3, 2 and 1%, and the other 30 together 20%.", "These are the 8 modes with the largest shares of the heat on this mesh of 810 wavevectors, each with its number of equivalent wavevectors, its frequency, speed and lifetime, and their joint share: branch 3 at q = (0, 1/5, 0), ×2, 24 cm⁻¹, 4.3 km/s, 99 ps, 2.5%; branch 3 at q = (0, 1/5, 1/9), ×4, 32 cm⁻¹, 4.1 km/s, 60 ps, 2.4%; branch 3 at q = (1/9, 1/5, 0), ×4, 33 cm⁻¹, 4.2 km/s, 50 ps, 2.0%; branch 3 at q = (1/9, 0, 0), ×2, 25 cm⁻¹, 4.5 km/s, 62 ps, 1.7%; branch 3 at q = (1/9, 0, −1/9), ×2, 25 cm⁻¹, 3.9 km/s, 82 ps, 1.7%; branch 1 at q = (1/9, 1/5, 0), ×4, 16 cm⁻¹, 2.5 km/s, 110 ps, 1.5%; branch 3 at q = (0, 0, 1/9), ×2, 26 cm⁻¹, 4.5 km/s, 54 ps, 1.5%; branch 3 at q = (1/9, 1/5, −1/9), ×4, 38 cm⁻¹, 4.4 km/s, 31 ps, 1.4%. The modes nearest Γ also stand for the longer waves that the mesh misses, so their shares, and those of the lowest frequencies, depend on the mesh. The four-phonon rates are sampled at random, so the lifetime and share of a mode that is scattered mostly that way can be far off.", "It would be 36% higher without four-phonon scattering, 1% higher with one isotope of each element, and 1% lower by relaxation times, which treat every collision as resisting the flow. Tunnelling between modes gives 5% of it, or 0.25 W/(m K), which is left out of the shares of the heat above. Our own correction for the longest sound waves, which phono3py's mesh samples poorly, gives 12% of the conductivity. In grains of 100 nm, whose walls scatter every phonon, it is 3.01 W/(m K), or 60% as much. Of the heat in those grains, tunnelling aside, half is carried below 49 cm⁻¹ and nine tenths below 104, and the lowest three branches carry 58%. With the bulk crystal's tunnelling, the conductivity within such a grain is 3.09 W/(m K) along a, 2.83 along b and 3.13 along c. Tunnelling isn't calculated again for the mean values without four-phonon scattering, with one isotope of each element and in grains, but is held at 0.25 W/(m K).", "By the fitted force constants, the lowest optical mode at Γ is 49 cm⁻¹, with 46% of its kinetic energy on Zn (16% on Zn3 and 15% on Zn1), 28% on Te and 27% on Se (13% on Se1 and 13% on Se2); and the lowest mode of the waves that double the cell, at q = (0, 0, 1/2), is 40 cm⁻¹, moving the atoms mostly along a, with 44% of its kinetic energy on Zn (15% on Zn3 and 15% on Zn1), 30% on Se (15% on Se1 and 15% on Se2) and 26% on Te.", "A separate calculation of its harmonic spectrum, by frozen waves, found no imaginary mode at its own wavevectors."]}, "run_times": {"this_property": ["Drawing of randomly displaced supercells: 2 s on 4 vCPUs (AMD EPYC).", "r²SCAN+rVV10 single point, 146 runs: from 8 s (36 atoms, 6 k-points) to 54 s (60 atoms, 12 k-points) on 16 vCPUs (AMD EPYC), summing to 51 min.", "r²SCAN DFPT permittivity and Born charges with their ground state (12 atoms, 60 k-points, 6×6×6 k-mesh for the density and further k-points of its own for the field's response): 2.1 min on 16 vCPUs (AMD EPYC).", "phono3py and FourPhonon, phonon Boltzmann transport with three-phonon scattering and randomly sampled four-phonon processes, after a fit of force constants to given forces (12 atoms, 810 three-phonon q-points): 8.7 min on 16 vCPUs (AMD EPYC).", "Together these used 16 vCPU-hours."]}}